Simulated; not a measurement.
{"formula": "MgZn7Se8", "space_group": "F-43m", "property": "a dopant's or impurity's charge states, levels and formation energy", "of": {"defect": "interstitial N"}, "series": ["Guests between the atoms in MgZn7Se8 (F-43m)", "N between the atoms in different crystals"], "results": {"r²SCAN": {"method": {"name": "r²SCAN supercell at one k-point, searched from several starting structures in PBEsol, corrected for its size, and set against HSE06's band edges, with the energies of the states that are stable or nearly so from a larger supercell of 128 atoms", "program": "VASP 6.6.1 for the supercells and the alignment of the band edges, and our DFT code for the host's permittivities, gap in HSE06 and competing phases, with our own scripts for the search, the relaxations and the size correction", "known_error": "As it's run here, against 10 measured levels of interstitials (all in Si or Ge), this method was 0.08 eV off on average, or 7% of the gap (18% at worst), where guessing mid-gap is 27% off. Any that it didn't find in the gap (2) count as at its edge. That passed our mark. The tests of the method as it's run here weren't blind: the calculation, and our rules for which values count, were refined after results on those cases had been seen, though nothing was fitted to them. Formation energies were checked only for 8 interstitial 3d metals in Si, and were 0.43 eV (16%) from measured ones on average, and mostly too low.", "formation_energies": "They are VASP's, all raised by 0.15 eV, which is our DFT code's difference from it on single points at a charge of 0, each with its own elements. That is because VASP's PAW files here are lighter."}, "values": {"host_band_gap_in_HSE06_eV": 2.5, "stable_charges": [1, 0, -1], "transition_levels": [{"charges": "+1/0", "above_valence_band_eV": 0.65, "below_conduction_band_eV": 1.84}, {"charges": "0/-1", "above_valence_band_eV": 1.7, "below_conduction_band_eV": 0.79}], "formation_energy_with_fermi_level_at_valence_band_top_eV": {"+3": 4.43, "+2": 4.29, "+1": 3.78, "0": 4.43, "-1": 6.13, "-2": 9.14, "-3": 11.83}, "formation_energy_with_fermi_level_in_mid_gap_eV": 4.43, "growth_for_these_energies": {"favours_the_defect": "most", "chemical_potentials_from_elements_at_0_K_eV": {"N": -1.03}, "in_equilibrium_with": ["N₂ gas at 1000 K and 1 bar"]}, "unpaired_electrons": {"+1": 2, "0": 1, "-1": 0}, "capture_of_a_carrier": {"charge_before": -1, "captures": "hole", "zero_phonon_line_eV": 1.7, "relaxation_energy_eV": 0.79, "mean_phonon_energy_meV": null, "huang_rhys_factor": null, "classical_barrier_to_nonradiative_capture_eV": null, "emission_peak_if_radiative_eV": 0.91, "emission_width_at_300_K_eV": null}}, "bader_charges": {"method": "Bader's partition of r²SCAN's density in our DFT code, on VASP's structures and spins, in units of e. They are usually much smaller than formal charges.", "by_the_cell's_charge": {"+1": {"guest": -1.12, "nearest_neighbours": [{"element": "Mg", "count": 1, "mean_charge": 1.67, "in_the_perfect_crystal": 1.64}, {"element": "Zn", "count": 1, "mean_charge": 0.94, "in_the_perfect_crystal": 0.84}, {"element": "Se", "count": 1, "mean_charge": 0.28, "in_the_perfect_crystal": -1.04}]}, "0": {"guest": -1.12, "nearest_neighbours": [{"element": "Mg", "count": 1, "mean_charge": 1.67, "in_the_perfect_crystal": 1.64}, {"element": "Zn", "count": 1, "mean_charge": 0.94, "in_the_perfect_crystal": 0.84}, {"element": "Se", "count": 1, "mean_charge": -0.17, "in_the_perfect_crystal": -1.04}]}, "−1": {"guest": -1.43, "nearest_neighbours": [{"element": "Mg", "count": 1, "mean_charge": 1.68, "in_the_perfect_crystal": 1.64}, {"element": "Zn", "count": 2, "mean_charge": 0.95, "in_the_perfect_crystal": 0.84}, {"element": "Se", "count": 1, "mean_charge": -0.39, "in_the_perfect_crystal": -1.04}]}}}, "second_code": {"method": "Our DFT code repeated the stable states in r²SCAN as single points on VASP's structures and spins, with its own PAW files and its own energies of the elements. It then searched each for a lower electronic state, with the spin free and the atoms held. The structures, the band edges, any change in a larger supercell and any hydrogen-like estimate are taken from the first calculation, so those aren't checked.", "levels_above_valence_band": {"(+1/0)": {"VASP_eV": 0.65, "dft_eV": 0.66, "difference_as_percent_of_the_gap": 0.2}, "(0/−1)": {"VASP_eV": 1.7, "dft_eV": 1.68, "difference_as_percent_of_the_gap": -0.9}}, "formation_energy_from_the_elements_in_mid_gap": {"VASP_eV": 3.25, "dft_eV": 3.4, "difference_as_percent": 4.6}, "search_by_charge": {"+1": "It found no state more than 0.05 eV lower.", "0": "It found no state more than 0.05 eV lower.", "−1": "It found no state more than 0.05 eV lower."}}, "g0w0": {"method": "Our DFT code ran G₀W₀ from r²SCAN, without spin–orbit coupling, on the host's own cell, with a k-mesh of 2×2×2, and on the defect's closed shells, with the supercell's 64 sites and one k-point. A closed shell's quasiparticle gives the level with the atoms held, and our own code corrects that for the cell's size, taking its charge as a point. VASP's energy of the relaxation that follows is added where an electron leaves, and subtracted where one arrives. A level that takes several electrons at once is the mean of its steps. These levels weren't converged in the cell's size or checked against measurements, and a d or f level can depend strongly on the functional from which G₀W₀ starts.", "host's_gap_eV": 2.88, "levels": {"(0/−1)": {"r²SCAN's_level_as_percent_of_HSE06's_gap": 68, "G₀W₀'s_level_above_its_valence_band_eV": 1.93, "as_percent_of_its_gap": 67, "steps": [{"from_charge": -1, "to_charge": 0, "G₀W₀'s_level_with_the_atoms_held_eV": 1.1, "r²SCAN's_relaxation_energy_eV": 0.79, "change_in_a_larger_supercell_eV": 0.03}]}}}}, "HSE06": {"method": {"name": "HSE06 supercell at one k-point, with the atoms relaxed from where r²SCAN left them after a search in PBEsol, and corrected for its size, with r²SCAN's changes of energy in a larger supercell of 128 atoms", "program": "Our DFT code, after the semilocal runs in VASP 6.6.1, with our own scripts for the search, the relaxations and the size correction", "known_error": "As it's run here, against 9 measured levels of interstitials (all in Si or Ge), this method was 0.13 eV off on average, or 12% of the gap (28% at worst), where guessing mid-gap is 26% off. Any that it didn't find in the gap (2) count as at its edge. That missed our pass mark, since it lacked over a fifth of the levels. It gave no value for 1 more. The tests of the method as it's run here weren't blind: the calculation, and our rules for which values count, were refined after results on those cases had been seen, though nothing was fitted to them."}, "values": {"host_band_gap_eV": 2.5, "stable_charges": [1, 0, -1], "transition_levels": [{"charges": "+1/0", "above_valence_band_eV": 0.62, "below_conduction_band_eV": 1.88}, {"charges": "0/-1", "above_valence_band_eV": 1.68, "below_conduction_band_eV": 0.81}], "capture_of_a_carrier": {"charge_before": -1, "captures": "hole", "zero_phonon_line_eV": 1.68, "relaxation_energy_eV": 0.82, "mean_phonon_energy_meV": null, "huang_rhys_factor": null, "classical_barrier_to_nonradiative_capture_eV": null, "emission_peak_if_radiative_eV": 0.86, "emission_width_at_300_K_eV": null}}}, "DD-RSH-CAM": {"method": {"name": "DD-RSH-CAM supercell at one k-point, with the atoms relaxed from where r²SCAN left them after a search in PBEsol, and corrected for its size, with r²SCAN's changes of energy in a larger supercell of 128 atoms", "program": "Our DFT code, after the semilocal runs in VASP 6.6.1, with our own scripts for the search, the relaxations and the size correction", "known_error": "As it's run here, against 9 measured levels of interstitials (all in Si or Ge), this method was 0.23 eV off on average, or 20% of the gap (54% at worst), and mostly too high, where guessing mid-gap is 26% off. Any that it didn't find in the gap (2) count as at its edge. That missed our pass mark, since it lacked over a fifth of the levels. It gave no value for 1 more. The tests of the method as it's run here weren't blind: the calculation, and our rules for which values count, were refined after results on those cases had been seen, though nothing was fitted to them."}, "values": {"host_band_gap_eV": 3.2, "stable_charges": [1, 0, -1], "transition_levels": [{"charges": "+1/0", "above_valence_band_eV": 0.93, "below_conduction_band_eV": 2.27}, {"charges": "0/-1", "above_valence_band_eV": 2.15, "below_conduction_band_eV": 1.05}], "capture_of_a_carrier": {"charge_before": -1, "captures": "hole", "zero_phonon_line_eV": 2.15, "relaxation_energy_eV": 0.95, "mean_phonon_energy_meV": null, "huang_rhys_factor": null, "classical_barrier_to_nonradiative_capture_eV": null, "emission_peak_if_radiative_eV": 1.2, "emission_width_at_300_K_eV": null}}}}, "agreement": "The functionals r²SCAN, HSE06 and DD-RSH-CAM agree that this defect can turn positive (a donor level) or negative (an acceptor level), and that it is stable at a charge of +1, 0 and −1. A level counts here however deep it is, and needn't dope the crystal. Of the levels that can be compared, (+1/0) differs most: r²SCAN, HSE06 and DD-RSH-CAM put it 26%, 25% and 29% of the way up their gaps, and differ by 4% of the gap. These results aren't independent: the hybrids start from r²SCAN's structures and spins, or from each other's, and try no other charge, and r²SCAN takes HSE06's band edges.", "formation_energy_from_the_elements_in_mid_gap": {"about": "The guest comes from its element at 0 K, and any atom that it replaces returns to its own, so no compound limits their chemical potentials. The Fermi level is in the middle of HSE06's gap, and each method has its own lowest charge there. The elements have r²SCAN's structures and magnetic orders in each method, but for weak moments and moves worth under 0.05 eV, and any change that r²SCAN found in a larger supercell is added in each. Unless it's noted otherwise, the r²SCAN and rev-vdW-DF2 values are VASP's, shifted by our DFT code's difference from it on single points in r²SCAN. The HSE06 value comes from the same code and supercells as its levels, with no dispersion forces. The rev-vdW-DF2 value comes from single points in VASP on r²SCAN's structures and spins, at each charge within 0.5 eV of the lowest in r²SCAN. HSE06's and rev-vdW-DF2's formation energies haven't been checked against measurements.", "r²SCAN": {"program": "VASP, shifted towards our DFT code", "charge": 0, "energy_eV": 3.4}, "HSE06": {"program": "our DFT code", "charge": 0, "energy_eV": 3.68, "by_charge_with_fermi_level_at_valence_band_top_eV": {"+1": 3.06, "0": 3.68, "−1": 5.37}}, "rev-vdW-DF2": {"program": "VASP, shifted towards our DFT code", "charge": 0, "energy_eV": 3.37}, "agreement": {"on_the_sign": "they agree", "spread_eV": 0.31, "spread_as_percent_of_the_mean_size": 9}}, "explaining_quantities": {"about": "These are for the first supercell, and the charges that came out stable, except those whose energy is only an estimate. Each functional relaxes from the last one's structure, and stops once it's predicted to gain under 8 meV more (16 in r²SCAN, after its first step), so distances may be a few hundredths of an Å off its own minimum, or still the last one's. One k-point can split bonds that should be equal, by as much as 6% for a soft centre in a narrow gap, and so a splitting of that size doesn't show a real distortion. A guest's move off its site may be false too. Orbitals are Kohn–Sham ones at the supercell's one k-point, which misses the band edges, and count from that functional's own valence-band top with no correction for the cell's charge, so they aren't transition levels. The nearest atoms needn't all be bonded.", "host_band_edges_on_r²SCAN's_structure_with_the_mean_potentials_aligned": {"r²SCAN": {"valence_band_top_eV": 0.0, "conduction_band_bottom_eV": 1.95}, "HSE06": {"valence_band_top_eV": -0.34, "conduction_band_bottom_eV": 2.15}}, "host_static_permittivity_in_r²SCAN_principal_values": [9.2, 9.2, 9.2], "r²SCAN": {"moments_and_shares": "within VASP's atomic spheres", "by_charge": {"+1": {"nearest_atoms_Å": {"Se": [1.75, 3.4], "Zn": [2.0], "Mg": [2.1]}, "largest_move_of_a_host_atom_Å": 0.78, "the_cell's_moment_μB": 2, "moment_on_the_guest_μB": 0.65, "highest_filled_orbital": {"eV": -0.17, "percent_on_the_guest": 1}, "lowest_empty_orbital": {"eV": 0.61, "percent_on_the_guest": 24}}, "0": {"nearest_atoms_Å": {"Se": [1.84, 3.34], "Zn": [1.92], "Mg": [2.05]}, "largest_move_of_a_host_atom_Å": 0.8, "the_cell's_moment_μB": 1, "moment_on_the_guest_μB": 0.52, "highest_filled_orbital": {"eV": 0.36, "percent_on_the_guest": 25}, "lowest_empty_orbital": {"eV": 1.55, "percent_on_the_guest": 57}}, "-1": {"nearest_atoms_Å": {"Zn": [1.92, 1.97], "Se": [1.98], "Mg": [2.07]}, "largest_move_of_a_host_atom_Å": 1.28, "the_cell's_moment_μB": 0, "highest_filled_orbital": {"eV": 0.76, "percent_on_the_guest": 21}, "lowest_empty_orbital": {"eV": 2.83, "percent_on_the_guest": 0}}}}, "HSE06": {"moments_and_shares": "Hirshfeld's and Voronoi's, in our DFT code", "by_charge": {"+1": {"nearest_atoms_Å": {"Se": [1.72, 3.43], "Zn": [2.03], "Mg": [2.11]}, "largest_move_of_a_host_atom_Å": 0.78, "the_cell's_moment_μB": 2, "moment_on_the_guest_μB": 0.81, "highest_filled_orbital": {"eV": -0.2, "percent_on_the_guest": 1}, "lowest_empty_orbital": {"eV": 1.35, "percent_on_the_guest": 22}}, "0": {"nearest_atoms_Å": {"Se": [1.83, 3.34], "Zn": [1.93], "Mg": [2.06]}, "largest_move_of_a_host_atom_Å": 0.81, "the_cell's_moment_μB": 1, "moment_on_the_guest_μB": 0.67, "highest_filled_orbital": {"eV": 0.26, "percent_on_the_guest": 21}, "lowest_empty_orbital": {"eV": 2.25, "percent_on_the_guest": 58}}, "-1": {"nearest_atoms_Å": {"Zn": [1.92, 1.97], "Se": [1.95], "Mg": [2.06]}, "largest_move_of_a_host_atom_Å": 1.28, "the_cell's_moment_μB": 0, "highest_filled_orbital": {"eV": 0.74, "percent_on_the_guest": 19}, "lowest_empty_orbital": {"eV": 3.39, "percent_on_the_guest": 0}}}}, "DD-RSH-CAM": {"moments_and_shares": "Hirshfeld's and Voronoi's, in our DFT code", "by_charge": {"+1": {"nearest_atoms_Å": {"Se": [1.72, 3.43], "Zn": [2.04], "Mg": [2.1]}, "largest_move_of_a_host_atom_Å": 0.77, "the_cell's_moment_μB": 2, "moment_on_the_guest_μB": 0.89, "highest_filled_orbital": {"eV": -0.2, "percent_on_the_guest": 0}, "lowest_empty_orbital": {"eV": 1.93, "percent_on_the_guest": 22}}, "0": {"nearest_atoms_Å": {"Se": [1.83, 3.34], "Zn": [1.93], "Mg": [2.05]}, "largest_move_of_a_host_atom_Å": 0.8, "the_cell's_moment_μB": 1, "moment_on_the_guest_μB": 0.73, "highest_filled_orbital": {"eV": 0.3, "percent_on_the_guest": 20}, "lowest_empty_orbital": {"eV": 3.16, "percent_on_the_guest": 58}}, "-1": {"nearest_atoms_Å": {"Zn": [1.93, 1.97], "Se": [1.93], "Mg": [2.04]}, "largest_move_of_a_host_atom_Å": 1.27, "the_cell's_moment_μB": 0, "highest_filled_orbital": {"eV": 0.85, "percent_on_the_guest": 18}, "lowest_empty_orbital": {"eV": 4.09, "percent_on_the_guest": 0}}}}}, "structure": {"host": {"relaxed_in": "r²SCAN", "relaxed_by": "our DFT code", "cell": {"a": 11.404}, "sites": [["Mg", "4a", 0, 0, 0], ["Zn", "4b", 0.5, 0.5, 0.5], ["Zn", "24g", 0.0001, 0.25, 0.25], ["Se", "16e", 0.128, 0.128, 0.128], ["Se", "16e", 0.6251, 0.6251, 0.6251]], "starting_structure": "an ordered model of a disordered alloy, made by putting other elements into a structure from the Materials Project or the Crystallography Open Database and relaxing it with the learned potential PET-OMat"}, "defect_in_r²SCAN": {"supercell_vectors_Å": [[0.0, 11.404, 0.0], [-11.404, 0.0, 0.0], [0.0, 0.0, 11.404]], "the_16_nearest_atoms_from_the_guest_by_charge_Å": {"+1": [["Se", 1.72, -0.26, -0.15], ["Zn", -0.69, 1.29, 1.36], ["Mg", -0.64, -1.44, -1.38], ["Se", -1.96, 2.77, -0.07], ["Se", -1.95, -0.16, 2.85], ["Zn", 2.66, 1.55, -1.76], ["Se", -1.98, -0.05, -2.97], ["Se", -1.96, -3.03, 0.03], ["Zn", 2.67, -1.87, 1.66], ["Se", 0.95, 2.59, 2.68], ["Zn", -3.36, 1.33, -1.5], ["Zn", -3.36, -1.59, 1.42], ["Se", 0.94, 2.75, -2.91], ["Se", 0.94, -2.91, -2.83], ["Se", 0.93, -3.01, 2.84], ["Zn", -0.48, 4.18, -1.44]], "0": [["Se", 1.75, -0.48, -0.34], ["Zn", -0.5, 1.28, 1.34], ["Mg", -0.45, -1.45, -1.38], ["Se", -1.86, 2.77, -0.07], ["Se", -1.83, -0.15, 2.85], ["Zn", 2.72, 1.42, -1.6], ["Se", -1.85, -0.08, -2.97], ["Se", -1.82, -3.05, 0.0], ["Zn", 2.73, -1.7, 1.55], ["Zn", -3.23, 1.31, -1.5], ["Zn", -3.21, -1.59, 1.4], ["Se", 1.1, 2.59, 2.68], ["Se", 1.07, 2.7, -2.88], ["Se", 1.08, -2.98, 2.8], ["Se", 1.02, -3.0, -2.92], ["Zn", -0.37, 4.14, -1.46]], "-1": [["Zn", -1.53, -0.85, -0.8], ["Zn", 0.89, 1.43, -1.01], ["Se", -0.29, 1.35, 1.41], ["Mg", 0.9, -0.89, 1.63], ["Se", -0.35, -2.45, -2.33], ["Se", 2.55, 0.33, -2.41], ["Se", 2.51, -2.5, 0.49], ["Zn", -2.33, 2.03, 2.22], ["Se", -3.15, 0.45, -2.19], ["Se", -0.42, 3.16, -2.22], ["Se", -3.16, -2.35, 0.52], ["Se", 2.45, 3.21, 0.46], ["Zn", 1.06, -1.06, -3.79], ["Zn", 1.05, -3.89, -0.9], ["Se", -0.38, -2.39, 3.34], ["Zn", 3.91, -1.06, -0.9]]}}}, "notes": {"on all the methods": ["Charges from +3 to −3 were calculated, in a supercell of 64 atoms whose images lie 11.4 Å apart. There, at one mean-value k-point, away from Γ, VASP relaxed 159 defect structures with PBEsol, and then, with r²SCAN, the best at each charge that the defect held. A relaxation stops, often at its first step in the second functional, once it is predicted to gain under 4 meV more in the first or 8 meV in the second (16 after its first step), and that gain is counted. One that runs out of steps may have up to 50 meV left. The size correction (after Kumagai and Oba) uses a static permittivity of 9.2. Of the structures in PBEsol, 72 began from random places, at charges of +1, 0 and −1. An earlier best structure at each such charge was also relaxed further in PBEsol, towards a tolerance of 0.2 meV. Where PBEsol left other forms near the best there, the lowest few were relaxed in r²SCAN too. Last, 13 in PBEsol began from the best structure of a nearby charge. That stage found no clearly lower state that is counted.", "Only its likeliest places and some random ones were calculated, so a lower one may have been missed.", "A guest that takes a host atom's site, and leaves that atom between the others, can count as this defect too, but the search often misses such forms. The values aren't compared with those of the two as separate defects, which may cost less.", "Only the nearest neighbours are listed, so longer bonds may be left out.", "Every value leaves out spin–orbit coupling, which in r²SCAN narrows the host's gap by 0.12 eV (6%).", "The host was relaxed with its symmetry kept. On a coarser k-mesh that both codes took, VASP's gap with the supercell's PAW files differs from our DFT code's in HSE06 by −0.019 eV (−0.7%), and in DD-RSH-CAM by −0.023 eV (−0.7%).", "DD-RSH-CAM's share of exact exchange comes from the electronic permittivity in r²SCAN, and wasn't made self-consistent. Fitted to the screening in the random-phase approximation on r²SCAN's bands, its inverse range is 1.22 Å⁻¹.", "The search can still miss a lower structure. In 91 settled defects of a random sample, twelve further random starting structures at each charge that they held lowered the least energy at some Fermi level by over 0.1 eV in 11, in r²SCAN's first supercell. The median of those falls was 0.4 eV (17% of the gap), and the largest 1.9 eV. Counting unstable charges too, 27 of 424 states fell by over 0.1 eV. This record's search had one more round than was tested there, and how often that still misses a structure wasn't measured.", "To scale any error here, 0.1 eV is 4% of this crystal's gap in HSE06. The tests and other runs of ours that the methods' notes cite mostly used earlier builds of the programs."], "on r²SCAN": ["Aligned by the mean electrostatic potential, HSE06's valence-band top lies 0.34 eV below r²SCAN's, and its conduction-band bottom 0.20 eV above r²SCAN's, whose gap is 1.95 eV with the supercell's settings. Unless it is said below, a deep level stays put while those edges move, so its depth changes by that edge's shift.", "With r²SCAN, VASP also relaxed the states that are stable or nearly so in a larger supercell, of 128 atoms whose images lie 16.1 Å apart, and corrected them likewise. That changed their energies by +0.01 eV at +1, +0.01 eV at 0 and +0.04 eV at −1. The results include those changes, while the structures and the relaxation that follows a capture are the first cell's. Any other charge takes the change of the nearest one that was repeated. Counting from the valence-band top, the first cell alone gave (+1/0) at 0.66 eV; (0/−1) at 1.67 eV.", "At a charge of −1, it has 2 Zn at 1.92 to 1.97 Å, 1 Se at 1.98 Å and 1 Mg at 2.07 Å, and one Se atom has moved 1.3 Å away from it. At a charge of 0, with one unpaired electron and 74% of the atoms' spin on one N, it has 1 Se at 1.84 Å, 1 Zn at 1.92 Å and 1 Mg at 2.05 Å, and one Se atom has moved 0.8 Å away from it. At a charge of +1, with two unpaired electrons and 76% of the atoms' spin on one N and one Se, it has 1 Se at 1.75 Å, 1 Zn at 2.00 Å and 1 Mg at 2.10 Å, and one Se atom has moved 0.8 Å away from it.", "At a charge of +3 it or the atoms near it can rearrange, but the best such structure that was found misses being stable by 0.65 eV where it comes nearest: it has 1 Se at 1.70 Å, and one Mg atom has moved 2.1 Å away from it, and two Se have formed a bond of 2.66 Å.", "From its element at 0 K, whatever else that would form, it costs 1.03 eV less.", "At a charge of −1 the defect can capture a hole from the valence-band top, which frees 1.70 eV. The atoms then move, by 11.3 amu^½ Å in mass-weighted distance, and give 0.79 eV to phonons, so the emission peaks at 0.91 eV. Of that relaxation, 0.09 eV is the correction for the cell's size, mostly for the ions' polarisation beyond it. The motion and its forces are only those within the cell. Any error in HSE06's gap passes into these energies. So this capture's relaxation probably includes a step from one well to another, which one pair of parabolas doesn't describe, and no phonon energy, Huang–Rhys factor, barrier or width is given. In our tests of an earlier version of this method in GaN, emission peaks were 0.15 to 0.9 eV too low, or 4 to 26% of its gap.", "N₂ is taken as no richer than at 1000 K and 1 bar, and all else is at 0 K.", "HSE06 often makes so wide a gap too narrow, by a few tenths of an eV or, in the widest, by over 2 eV, so levels may lie further from one edge or both than is given, and one just inside the true gap may be missed. The edges' error also passes into the formation energies of charged states, and of those with a shallow or localised carrier.", "The chemical potentials rest on energies at 0 K in r²SCAN, by our DFT code, of the elements, the host and any competing phases, each relaxed within its symmetry and searched for lower magnetic states in small cells. Those phases were picked from lists of known and predicted crystals by earlier calculations and learned potentials' estimates, so one may have been missed. Unmeasured cells that seem to be only the host with a little of the guest weren't counted."], "on HSE06": ["Our DFT code then relaxed the perfect cell and seven of the defect's structures in HSE06, on the same lattice. The perfect cell's atoms hardly moved. The valence-band top and the gap of 2.50 eV are HSE06's by our DFT code for the crystal's own cell, whose atoms were relaxed likewise, but on a k-mesh and with its symmetry kept. That hardly changed the gap.", "At each structure's end our DFT code searched for a lower electronic state, with the net spin free. The atoms were held in that search, so it can miss a state that is lower only once they have moved. For the states that count it found none more than 0.03 eV lower.", "With r²SCAN, VASP also relaxed the states that are stable or nearly so in a larger supercell, of 128 atoms whose images lie 16.1 Å apart, and corrected them likewise. That changed their energies by +0.01 eV at +1, +0.01 eV at 0 and +0.04 eV at −1. HSE06 wasn't run in that cell, and its energies at those charges are given the same changes. Any other charge takes the change of the nearest one that was repeated.", "As the Fermi level rises through the gap, the defect's charge goes from +1 to 0, then −1. (+1/0) lies 0.62 eV above the valence-band top and 1.88 eV below the conduction-band bottom. (0/−1) lies 1.68 eV above the valence-band top and 0.81 eV below the conduction-band bottom.", "Counting from the valence-band top, the study from r²SCAN's energies, in the same gap, has (+1/0) at 0.65 eV; (0/−1) at 1.70 eV.", "At a charge of −1, it has 2 Zn at 1.92 to 1.97 Å, 1 Se at 1.95 Å and 1 Mg at 2.06 Å, and one Se atom has moved 1.3 Å away from it. At a charge of 0, with one unpaired electron and 67% of the atoms' spin on one N, it has 1 Se at 1.83 Å, 1 Zn at 1.93 Å and 1 Mg at 2.06 Å, and one Se atom has moved 0.8 Å away from it. At a charge of +1, with two unpaired electrons and 76% of the atoms' spin on one N and one Se, it has 1 Se at 1.72 Å and 1 Zn at 2.03 Å, and one Se atom has moved 0.8 Å away from it.", "At a charge of +3 it can rearrange, but the best such structure that was found misses being stable by 0.56 eV where it comes nearest: it has 1 Se at 1.67 Å, and one Mg atom has moved 2.1 Å away from it, and two Se have formed a bond of 2.55 Å.", "The defect's own relaxation in HSE06 gained 0.09 eV at +3, 0.05 eV at +2, 0.03 eV at +1, 0.01 eV at 0, 0.02 eV at −1, 0.01 eV at −2 and 0.01 eV at −3.", "At a charge of −1 the defect can capture a hole from the valence-band top, which frees 1.68 eV. The atoms then move, by 11.2 amu^½ Å in mass-weighted distance, and give 0.82 eV to phonons, so the emission peaks at 0.86 eV. Of that relaxation, 0.09 eV is the correction for the cell's size, mostly for the ions' polarisation beyond it. The motion and its forces are only those within the cell. Any error in HSE06's gap passes into these energies. So this capture's relaxation probably includes a step from one well to another, which one pair of parabolas doesn't describe, and no phonon energy, Huang–Rhys factor, barrier or width is given. This hybrid's light, as it's calculated here, wasn't checked against measurement.", "HSE06 often makes so wide a gap too narrow, by a few tenths of an eV or, in the widest, by over 2 eV, so levels may lie further from one edge or both than is given, and one just inside the true gap may be missed.", "The search can miss holes that are trapped on separate anions, and the hybrid was given a further start for them only where its notes say so, on one choice of atoms. So a state with several holes may lie lower than any here, by some tenths of an eV or more, which would move or add levels on the valence band's side."], "on DD-RSH-CAM": ["Our DFT code then relaxed the perfect cell and seven of the defect's structures in DD-RSH-CAM, on the same lattice. The perfect cell's atoms moved by up to 0.01 Å, which gained 0.01 eV, and the defect's structures were given the same moves beforehand. The valence-band top and the gap of 3.20 eV are DD-RSH-CAM's by our DFT code for the crystal's own cell, whose atoms were relaxed likewise, but on a k-mesh and with its symmetry kept. That hardly changed the gap. DD-RSH-CAM's share of exact exchange falls from 100% at short range to 16% at long range, which is the inverse of the crystal's electronic permittivity, and is half way between at 0.4 Å.", "At each structure's end our DFT code searched for a lower electronic state, with the net spin free. The atoms were held in that search, so it can miss a state that is lower only once they have moved. For the states that count it found none more than 0.03 eV lower.", "With r²SCAN, VASP also relaxed the states that are stable or nearly so in a larger supercell, of 128 atoms whose images lie 16.1 Å apart, and corrected them likewise. That changed their energies by +0.01 eV at +1, +0.01 eV at 0 and +0.04 eV at −1. DD-RSH-CAM wasn't run in that cell, and its energies at those charges are given the same changes. Any other charge takes the change of the nearest one that was repeated.", "As the Fermi level rises through the gap, the defect's charge goes from +1 to 0, then −1. (+1/0) lies 0.93 eV above the valence-band top and 2.27 eV below the conduction-band bottom. (0/−1) lies 2.15 eV above the valence-band top and 1.05 eV below the conduction-band bottom.", "Counting from the valence-band top, the study from r²SCAN's energies, in HSE06's gap of 2.5 eV, has (+1/0) at 0.65 eV; (0/−1) at 1.70 eV. That puts (+1/0) 1.84 eV and (0/−1) 0.79 eV below HSE06's conduction-band bottom.", "At a charge of −1, it has 2 Zn at 1.93 to 1.97 Å, 1 Se at 1.93 Å and 1 Mg at 2.04 Å, and one Se atom has moved 1.3 Å away from it. At a charge of 0, with one unpaired electron and 73% of the atoms' spin on one N, it has 1 Se at 1.83 Å, 1 Zn at 1.93 Å and 1 Mg at 2.05 Å, and one Se atom has moved 0.8 Å away from it. At a charge of +1, with two unpaired electrons and 79% of the atoms' spin on one N and one Se, it has 1 Se at 1.72 Å and 1 Zn at 2.04 Å, and one Se atom has moved 0.8 Å away from it.", "At a charge of +3 it can rearrange, but the best such structure that was found misses being stable by 0.06 eV where it comes nearest: it has 1 Se at 1.65 Å, and one Mg atom has moved 2.1 Å away from it, and two Se have formed a bond of 2.53 Å.", "The defect's own relaxation in DD-RSH-CAM gained 0.16 eV at +3, 0.08 eV at +2, 0.04 eV at +1, 0.02 eV at 0, 0.04 eV at −1, 0.02 eV at −2 and 0.02 eV at −3.", "At a charge of −1 the defect can capture a hole from the valence-band top, which frees 2.15 eV. The atoms then move, by 11.4 amu^½ Å in mass-weighted distance, and give 0.95 eV to phonons, so the emission peaks at 1.20 eV. Of that relaxation, 0.09 eV is the correction for the cell's size, mostly for the ions' polarisation beyond it. The motion and its forces are only those within the cell. Any error in DD-RSH-CAM's gap passes into these energies. So this capture's relaxation probably includes a step from one well to another, which one pair of parabolas doesn't describe, and no phonon energy, Huang–Rhys factor, barrier or width is given. This hybrid's light, as it's calculated here, wasn't checked against measurement.", "The search can miss holes that are trapped on separate anions, and the hybrid was given a further start for them only where its notes say so, on one choice of atoms. So a state with several holes may lie lower than any here, by some tenths of an eV or more, which would move or add levels on the valence band's side."]}, "run_times": ["HSE06 single point, with a search for lower states, in our DFT code, 2 runs (64 to 65 atoms): 960 to 1,283 s each on 8 vCPUs (Intel Xeon).", "HSE06 relaxation, with a search for lower states, in our DFT code, 9 runs (64 to 65 atoms): 327 to 2,056 s each on 8 vCPUs (AMD EPYC, Intel Xeon).", "HSE06 band edges of the host in our DFT code, 2 runs (16 atoms): 83 to 148 s each on 16 vCPUs (AMD EPYC, Intel Xeon).", "HSE06 relaxation of the host's own cell in our DFT code (16 atoms): 105 s on 8 vCPUs (Intel Xeon).", "DD-RSH-CAM single point, with a search for lower states, in our DFT code, 2 runs (64 to 65 atoms): 552 to 3,302 s each on 8 vCPUs (AMD EPYC, Intel Xeon).", "DD-RSH-CAM relaxation, with a search for lower states, in our DFT code, 9 runs (64 to 65 atoms): 449 to 4,916 s each on 8 vCPUs (AMD EPYC, Intel Xeon).", "DD-RSH-CAM band edges of the host in our DFT code, 2 runs (16 atoms): 98 to 236 s each on 16 vCPUs (AMD EPYC).", "DD-RSH-CAM relaxation of the host's own cell in our DFT code (16 atoms): 224 s on 8 vCPUs (Intel Xeon).", "HSE06 single point of a reference in our DFT code (2 atoms): 8 s on 8 vCPUs (AMD EPYC).", "r²SCAN single point, with a search for lower states, in our DFT code, 4 runs (64 to 65 atoms): 103 to 193 s each on 8 vCPUs (Intel Xeon).", "r²SCAN single point of a reference in our DFT code (2 atoms): 3 s on 8 vCPUs (AMD EPYC).", "G₀W₀ of the host in our DFT code (16 atoms): 46 s on 16 vCPUs (Intel Xeon).", "G₀W₀ of a doped supercell in our DFT code (65 atoms): 107 s on 16 vCPUs (Intel Xeon)."]}